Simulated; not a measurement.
{"material": "amorphous Hf₅₃La₁₉Y₁₉Si₉ oxide", "nominal_atomic_percent": {"Hf": 18.86, "La": 6.76, "O": 64.41, "Si": 3.2, "Y": 6.76}, "how_its_cells_were_made": "The learned potential PET-MAD-S 1.6 cooled 6 melts of about 101 atoms (starting temperature 4000 to 4500 K) at 89 to 99 K/ps, with its pressure corrected to DFT's, to 45% of their starting temperature, and then to 300 K in a few ps. VASP, in r²SCAN+rVV10 without spin, then relaxed each glass's atoms and volume at 0 K. Springs kept the hot anions from pairing. So fast a quench leaves more disorder than a real glass has, and the composition may really crystallise or unmix.", "cell": "Number 2 of 6. One cell's values scatter about the glass's.", "atoms_in_the_cell": {"Hf": 19, "La": 7, "O": 65, "Si": 3, "Y": 7}, "structure": {"method": "A learned potential's quench, last relaxed in r²SCAN+rVV10 by our DFT code.", "cubic_cell_side_angstrom": 11.019, "positions_angstrom": {"Hf": [[7.16, 0.7, 2.7], [9.58, 3.07, 4.73], [5.0, 7.8, 7.14], [3.69, 2.85, 7.35], [6.24, 3.56, 3.69], [6.89, 5.57, 9.71], [8.85, 10.55, 5.34], [8.63, 6.72, 4.96], [8.22, 8.37, 7.78], [6.7, 6.43, 1.59], [8.65, 2.35, 8.11], [9.14, 0.26, 10.54], [6.69, 4.54, 6.75], [6.56, 9.02, 10.51], [0.98, 1.27, 9.52], [3.09, 5.61, 4.9], [0.89, 9.43, 0.37], [9.67, 7.06, 11.0], [9.28, 8.74, 2.47]], "La": [[1.84, 9.05, 4.23], [0.81, 8.33, 7.78], [3.4, 5.78, 9.65], [5.42, 2.34, 10.46], [3.66, 10.47, 8.46], [0.69, 4.94, 2.32], [0.29, 5.08, 6.64]], "O": [[0.39, 7.79, 10.18], [5.83, 7.12, 10.66], [5.77, 4.63, 0.01], [3.38, 1.62, 5.71], [9.57, 8.52, 4.52], [8.16, 5.52, 0.27], [7.14, 7.92, 6.09], [9.95, 3.93, 8.71], [0.05, 0.47, 0.21], [6.46, 10.22, 1.53], [2.17, 10.88, 1.26], [2.7, 8.35, 1.05], [0.83, 3.08, 10.29], [6.92, 10.49, 4.57], [3.36, 7.87, 8.26], [10.2, 6.96, 1.95], [9.83, 9.31, 0.43], [7.89, 8.0, 0.89], [1.6, 6.92, 5.78], [1.46, 10.18, 9.47], [6.59, 2.49, 1.75], [8.47, 3.61, 6.45], [4.14, 1.4, 1.58], [7.94, 0.89, 6.74], [4.04, 3.71, 9.12], [10.6, 5.15, 0.04], [7.06, 5.28, 4.97], [9.57, 9.61, 7.03], [4.85, 9.68, 6.41], [4.97, 1.34, 8.07], [4.86, 7.21, 2.17], [1.61, 9.94, 6.47], [9.91, 5.16, 4.57], [0.0, 2.91, 6.14], [10.18, 0.93, 4.84], [10.15, 3.1, 2.72], [1.66, 0.63, 3.9], [7.87, 1.8, 9.95], [7.17, 3.84, 8.65], [2.85, 5.7, 0.91], [2.07, 1.68, 7.9], [7.32, 4.79, 2.51], [3.97, 9.54, 3.57], [8.91, 10.62, 3.14], [3.0, 4.64, 6.67], [4.56, 7.0, 5.34], [2.43, 6.79, 3.2], [0.27, 9.51, 2.45], [4.41, 4.34, 3.78], [8.43, 7.05, 9.3], [8.13, 9.86, 9.55], [5.52, 3.17, 6.12], [10.1, 1.05, 8.82], [5.78, 5.99, 7.94], [7.86, 2.26, 4.09], [8.75, 1.15, 1.29], [4.9, 10.12, 10.41], [1.75, 2.44, 1.79], [1.78, 4.19, 4.19], [1.12, 5.37, 8.9], [2.9, 1.44, 10.38], [9.45, 6.84, 6.83], [6.27, 8.65, 8.49], [7.51, 7.49, 3.27], [5.43, 1.6, 3.84]], "Si": [[0.11, 4.39, 9.73], [2.65, 1.4, 0.95], [3.25, 6.99, 1.8]], "Y": [[1.18, 1.02, 5.95], [5.75, 8.57, 4.25], [10.96, 0.83, 2.53], [4.21, 10.08, 1.53], [3.23, 2.31, 3.64], [8.47, 3.42, 1.18], [5.71, 0.79, 5.92]]}}, "density": {"method": "The volume that VASP's r²SCAN+rVV10 gave after the learned potential's quench.", "known_error": "It was 4% from the measured density (root mean square) in 45 oxide glasses and dense films.", "g_per_cm3": 7.58}, "thermal_conductivity": {"method": "Calculated by the harmonic theory of Allen and Feldman, in r²SCAN+rVV10 without spin, by our plane-wave PAW DFT code. That relaxed the cell's atoms again at its volume, to 0.003 eV/Å, and found its force constants by perturbation theory, at 500 eV and Γ. They were interpolated to 4×4×4 wavevectors, with the long-ranged forces of the Born charges. A mode's diffusivity sums its couplings to the others by the heat flux, and we gave that sum's delta function a Gaussian's standard deviation of 1 meV, which is four spacings of the lower half of the modes. The modes have Bose–Einstein statistics, and the structure is frozen at every temperature. Anharmonicity, the long free paths of sound waves, any electrons' heat and a film's interfaces are left out.", "known_error": "It usually reads low, and it failed its check on films. For about 55 bulk oxide glasses at room temperature, it gave a median 0.8 of the measured value, and 0.65 to 1.1 for eight in ten. About a quarter of those were measured as diffusivities, which we multiplied by our own heat capacities. For 19 oxide and nitride films the median was 0.8 too, but that range was 0.5 to 1.6, and it predicted the changes between one laboratory's films no better than assuming none. In–Zn and In–Ga–Zn oxides read 0.45 to 0.75, and no oxide of Hf or Zr could be checked. Other temperatures are nearly unchecked, and the cold values can be much lower still, as Si₃N₄'s was at 100 K.", "at_300_k_w_per_m_k": 0.783, "along_x_y_and_z_at_300_k_w_per_m_k": [0.725, 0.768, 0.855], "by_temperature_w_per_m_k": {"100 K": 0.406, "150 K": 0.55, "200 K": 0.656, "250 K": 0.73, "300 K": 0.783, "400 K": 0.846, "500 K": 0.881, "600 K": 0.902}}, "dielectric_response": {"method": "Perturbation theory in r²SCAN+rVV10 by our DFT code, on a shifted 2×2×2 mesh, with the ions' part from the harmonic modes at Γ. One soft mode can dominate that part in a cell.", "known_error": "These weren't themselves checked against measurements. In 356 oxide cells both constants were a median 2% above those of a method in VASP, whose static constant erred by about 25% against measured oxides. That one was 1.6 to 1.8 times too high for five of nine films with much La or Zr, and only 0.4 to 0.6 of the four highest measured constants, those of Nb₂O₅, SrTa₂O₆, LaLuO₃ and a bismuth borate.", "electronic_dielectric_constant": 4.14, "static_dielectric_constant": 20.9, "mean_born_charges_e": {"Hf": 4.83, "La": 4.23, "O": -2.43, "Si": 3.32, "Y": 3.82}}, "run_times": ["r²SCAN+rVV10 relaxation, perturbation theory with a field and Allen–Feldman sums in our DFT code (101 atoms): 794 s on 16 vCPUs (AMD EPYC)."]}